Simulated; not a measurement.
{"formula": "Cr12Al17", "space_group": "I-43m", "property": "relaxed structure and formation energy", "method": {"name": "r²SCAN", "program": "dft", "known_error": "On magnetic metals in our tests, it missed measured formation enthalpies by 0.08 eV per atom and volumes by 2% on average. Its competing phases and elements may have used any of our builds. Put on one zero, their energies agreed within 0.13 meV per atom in nine of ten, but about one magnetic run in fifty ended in another state."}, "notes": ["A learned potential took the relaxation's first steps, and DFT finished it. No distortion of lower symmetry was looked for, except any that an order of spins or orbitals brings, so the crystal may be unstable against one.", "The hull is built from a list of measured and predicted phases of these elements, in the same method. Most of those were relaxed by a learned potential and then loosely by DFT, which in a few left the potential's cell as it was.", "In our tests the cohesive energies of 22 transition metals missed by 0.4 eV per atom on average, and a compound carries its elements' errors in proportion.", "The states at the Fermi level are averaged over about 0.1 eV.", "A label such as Al1 counts that element's sites, in the structure's order.", "The formation energy is relative to antiferromagnetic bcc Cr and fcc Al.", "Our list of phases has no other structure of this formula, so none was compared.", "r²SCAN puts the magnetic metals Cr, Fe and Co too low in energy beside many of their compounds, so one that has been made can seem unstable, most of all where that element is among its competing phases. In our tests, the formation energies of CoSb, Co₂P, Zr₂Co, HfCo₂, FeGe, FeSi and Cr₃Si lay about 0.1 to 0.2 eV per atom above measured ones, but those of Pt's alloys with Cr or Fe (CrPt₃, FePt, FePt₃ and Fe₃Pt) lay about as far below.", "r²SCAN can give a metal moments that are too large, or that the real one lacks, and can choose the wrong order.", "r²SCAN's large moments on Cr made several metals' volumes over 5% too large in our tests."], "caution": "Some of these results are doubtful; see the notes after them.", "values": {"formation_energy_eV_per_atom": -0.001, "energy_above_hull_meV_per_atom": 220, "cohesive_energy_eV_per_atom": 3.55, "band_gap_eV": 0.0, "states_at_fermi_level_per_eV_per_atom": 0.49, "unenhanced_sommerfeld_coefficient_mJ_per_K2_per_mol_of_atoms": 1.16, "density_g_per_cm3": 4.18, "volume_Å3_per_atom": 14.83, "magnetic_order": "antiferromagnetic", "kind_of_order_is_decided_in_this_method": true, "net_moment_μB_per_formula_unit": 0.0, "dimensions_of_bonding": 3, "is_polar": false, "nearest_neighbours_Å": {"Cr–Cr": 2.35, "Cr–Al": 2.64, "Al–Al": 2.72}, "neighbours": {"Cr": "3 Cr (1 at 2.35 and 2 at 2.54 Å) and 9 Al (8 at 2.64 to 2.88 and 1 at 3.22 Å) [distorted icosahedron]", "Al1": "12 Cr at 2.88 Å and 4 Al at 2.89 Å", "Al2": "7 Al (3 at 2.72, 1 at 2.89 and 3 at 3.24 Å) and 9 Cr (6 at 2.80 and 3 at 3.22 Å)", "Al3": "5 Cr (1 at 2.64, 2 at 2.75 and 2 at 2.80 Å) and 8 Al (7 at 2.72 to 2.88 and 1 at 3.24 Å)"}, "lowest_mixture_of_other_formulas": [{"formula": "CrAl", "space_group": "Pm-3m", "share_of_atoms": 0.655, "formation_energy_eV_per_atom": -0.232, "structure_is_by_analogy": true}, {"formula": "CrAl3", "space_group": "I4/mmm", "share_of_atoms": 0.345, "formation_energy_eV_per_atom": -0.201, "structure_is_from": "the Materials Project"}], "energy_above_that_mixture_meV_per_atom": 220}, "structure": {"cell": {"a": 9.51}, "sites": [["Cr", "24g", 0.0875, 0.0875, 0.276], ["Al", "2a", 0, 0, 0], ["Al", "8c", 0.3247, 0.3247, 0.3247], ["Al", "24g", 0.1398, 0.1398, 0.5435]], "relaxed_in": "r²SCAN", "before_relaxation": {"source": "a calculated one from the Open Quantum Materials Database", "space_group": "I-43m", "cell": {"a": 9.304}, "sites": [["Cr", "24g", 0.082, 0.082, 0.2667], ["Al", "2a", 0, 0, 0], ["Al", "8c", 0.324, 0.324, 0.324], ["Al", "24g", 0.1424, 0.1424, 0.5365]]}}, "notes_on_the_results": {"notes": ["A non-collinear magnetic order, of which none was calculated, is likely to be lower.", "In its magnetic order, a distortion strains the crystal by up to 0.3% and shifts atoms by up to 0.09 Å, which is averaged out in the structure that is given."]}, "run_times": {"relaxation_and_ground_state": ["The learned potential PET-OMat, first guess at the structure, which DFT may not use (29 atoms): 8 s on 4 vCPUs (AMD EPYC).", "r²SCAN single point, 4 runs (29 atoms): from 24 s (108 k-points, light settings) to 39 s (6×6×6 k-mesh) on 4 vCPUs (Intel Xeon), summing to 2.1 min.", "r²SCAN single point, 55 runs: from 17 s (29 atoms, 108 k-points, spin-polarised, light settings) to 3.5 min (29 atoms, 5×5×5 k-mesh, spin-polarised, light settings) on 16 vCPUs (Intel Xeon), summing to 71 min.", "r²SCAN relaxation, 6 runs (29 atoms, 5×5×5 k-mesh): from 21 s (6 steps) to 4.3 min (spin-polarised, 8 steps) on 16 vCPUs (Intel Xeon), summing to 16 min.", "r²SCAN single point (29 atoms, 3×3×3 k-mesh, spin-polarised): 5.9 min on 16 vCPUs (Intel Xeon).", "r²SCAN single point with band energies (29 atoms, 6×6×6 k-mesh, bands at 299 k-points, spin-polarised): 3.9 min on 16 vCPUs (Intel Xeon).", "Together these used 26 vCPU-hours."]}}